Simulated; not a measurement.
{"formula": "Cs2PtH6", "space_group": "Fm-3m", "property": "large polarons", "method": {"name": "r²SCAN, by Fröhlich's model and Feynman's solution of it, from the band masses, the Born charges and the vibrations at Γ", "program": "dft", "known_error": "In our tests on six simple semiconductors and halides, the electrons' coupling lay within 20% of the value that follows from measurements in five (listed by Devreese, arXiv:cond-mat/0004497) and was half of it in CuCl (whose measured phonon we took from memory), and holes, edges of d or f bands and compounds of Pb, Bi or Po weren't tested."}, "notes": ["Spin–orbit coupling is left out. Where an edge is made of the levels of Pt, other than s levels, it can change that carrier's mass severalfold, and the other values change with the mass.", "Masses are in electron masses, at the polar phonons' energy from each band edge, and α is the Fröhlich coupling. The model leaves out short-range forces, which can trap a carrier whatever its α.", "The remaining notes are on the crystal's structure and ground state.", "The gap in r²SCAN is typically 20 to 30% too narrow, by our tests.", "With spin–orbit coupling a gap in r²SCAN is usually too narrow, so it needn't be nearer the real one than the gap without."], "caution": "Some of these results are doubtful; see the notes after them.", "values": {"electron_frohlich_coupling": 5.65, "electron_polaron_binding_meV": null, "electron_polaron_mass_m_e": null, "hole_frohlich_coupling": 10.2, "hole_polaron_binding_meV": null, "hole_polaron_mass_m_e": null, "mean_longitudinal_polar_phonon_meV": 20}, "structure": {"cell": {"a": 8.978}, "sites": [["Cs", "8c", 0.25, 0.25, 0.25], ["Pt", "4a", 0, 0, 0], ["H", "24e", 0.1828, 0, 0]], "relaxed_in": "r²SCAN", "starting_structure": "a calculated one from the Materials Project"}, "ground_state": {"method": "r²SCAN", "program": "dft", "energy_above_hull_meV_per_atom": 0, "magnetic_order": "none"}, "notes_on_the_results": {"notes": ["ε∞ is 2.64 and ε₀ is 5.36, and 1/ε∞ − 1/ε₀, as a mean over directions, is 0.193. The longitudinal polar modes that screen most lie between 13 and 219 meV. One mean stands for them only roughly.", "Electrons, at X: the conductivity mass is 0.93, and α uses ⟨√m⟩² = 0.99. Summed over the polar modes, α is 5.65, and with a mean phonon of 20 meV the length √(ħ/2mω) is 13.8 Å. The polaron is bound by 126 meV, and its mass is 5.7. The polaron's binding and mass count as no value, since so strongly coupled a carrier may well trap itself and hop, which a large polaron's model doesn't describe.", "Holes, at X: the conductivity mass is 2.8, and α uses ⟨√m⟩² = 3.2, over 2 bands. Summed over the polar modes, α is 10.21, and with a mean phonon of 20 meV the length √(ħ/2mω) is 7.6 Å. The polaron is bound by 281 meV, and its mass is 820. With the band's anisotropy, the coupling adds to the polaron's mass, to first order, as α = 17.13 would in a round band. The bands' mixing, which is left out, would make the polaron heavier. By direction and band, the masses run from about 1.4 to 58 or more, so one mass stands for them only roughly. The polaron's binding and mass count as no value, since so strongly coupled a carrier may well trap itself and hop, which a large polaron's model doesn't describe.", "Each band within 0.12 eV of an edge is calculated out to 0.4 Å⁻¹ from it, and interpolated smoothly between the calculated directions. The conductivity mass is from the carriers' mean squared speed in those bands, by Boltzmann's weights. Their kT is set to two fifths of the phonons' energy, so that a parabolic band's current would be carried at that energy.", "For the coupling and the range of masses, a band is taken as a parabola in each direction, which understates α and the polaron's mass where it flattens further out. Where it doesn't reach the phonons' energy, the parabola is fitted where it comes nearest to that, and is rough. In the coupling, a split-off band counts by its Boltzmann factor at 300 K, or is left out if it's over 0.04 eV away and flat in some direction. A polaron's mass is the conductivity mass times the factor that Feynman's whole solution gives for the ellipsoid that best fits its band."]}, "run_times": {"this_property": ["r²SCAN DFPT Γ-point phonons, permittivity and Born charges with their ground state (9 atoms, 4×4×4 k-mesh, further k-points of its own for the field's response): 18 s on 4 vCPUs (Intel Xeon).", "r²SCAN single point with band energies (9 atoms, 4×4×4 k-mesh, bands at 56 k-points): 8 s on 4 vCPUs (Intel Xeon).", "Together these used 1.7 vCPU-minutes."]}}